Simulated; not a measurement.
{"formula": "Na2(BrO3)(ClO3)", "space_group": "P2_1", "property": "relaxed structure and formation energy", "method": {"name": "r²SCAN", "program": "dft", "known_error": "On oxides and halides in our tests, it missed measured formation enthalpies by 0.07 eV per atom and volumes by 1% on average. Its competing phases and elements may have used any of our builds. Put on one zero, their energies agreed within 0.13 meV per atom in nine of ten, but about one magnetic run in fifty ended in another state."}, "notes": ["A learned potential took the relaxation's first steps, and DFT finished it. No distortion of lower symmetry was looked for, except any that an order of spins or orbitals brings, so the crystal may be unstable against one.", "The hull is built from a list of measured and predicted phases of these elements, in the same method. Most of those were relaxed by a learned potential and then loosely by DFT, which in a few left the potential's cell as it was.", "A label such as Na1 counts that element's sites, in the structure's order.", "The formation energy is relative to bcc Na, solid Br₂, Cl₂ molecules and O₂ molecules.", "Our list of phases has no other structure of this formula, so none was compared.", "The relaxed crystal is itself among the listed phases, one from the Materials Project.", "The gap in r²SCAN is typically 20 to 30% too narrow, by our tests."], "values": {"formation_energy_eV_per_atom": -0.671, "energy_above_hull_meV_per_atom": 127, "cohesive_energy_eV_per_atom": 2.85, "band_gap_eV": 5.32, "gap_is_direct": false, "least_direct_gap_eV": 5.33, "density_g_per_cm3": 2.95, "volume_Å3_per_atom": 14.47, "magnetic_order": "none", "dimensions_of_bonding": 3, "is_polar": true, "nearest_neighbours_Å": {"Cl–O": 1.49, "Br–O": 1.66, "Na–O": 2.35}, "neighbours": {"Na1 and Na2": "6 O at 2.35 to 2.56 Å [NaO₆ octahedron, angles 81 to 108°]", "Br": "3 O (2 at 1.66 and 1 at 1.67 Å) [BrO₃ trigonal pyramid]", "Cl": "3 O (1 at 1.49 and 2 at 1.50 Å)", "O1, O2 and O3": "1 Cl at 1.49 to 1.50 Å and 2 Na at 2.41 to 2.56 Å", "O4, O5 and O6": "1 Br at 1.66 to 1.67 Å and 2 Na at 2.35 to 2.49 Å"}, "lowest_mixture_of_other_formulas": [{"formula": "O2", "space_group": "C2/m", "share_of_atoms": 0.6, "formation_energy_eV_per_atom": -0.028, "structure_is_from": "the Materials Project"}, {"formula": "NaBr", "space_group": "Fm-3m", "share_of_atoms": 0.2, "formation_energy_eV_per_atom": -1.807, "structure_is_from": "the Materials Project"}, {"formula": "NaCl", "space_group": "Fm-3m", "share_of_atoms": 0.2, "formation_energy_eV_per_atom": -2.098, "structure_is_from": "the Materials Project"}], "energy_above_that_mixture_meV_per_atom": 127}, "structure": {"cell": {"a": 6.621, "b": 6.606, "c": 6.619, "beta": 90.88}, "sites": [["Na", "2a", 0.0764, 0, 0.3167], ["Na", "2a", 0.4268, 0.8531, 0.8282], ["Br", "2a", 0.4018, 0.3343, 0.654], ["Cl", "2a", 0.0832, 0.5152, 0.166], ["O", "2a", 0.0017, 0.1281, 0.658], ["O", "2a", 0.0924, 0.9306, 0.95], ["O", "2a", 0.1969, 0.3385, 0.2527], ["O", "2a", 0.2823, 0.5308, 0.7529], ["O", "2a", 0.4014, 0.9367, 0.4625], ["O", "2a", 0.4969, 0.7142, 0.1491]], "relaxed_in": "r²SCAN", "before_relaxation": {"source": "a calculated one from the Materials Project", "space_group": "P2_1", "cell": {"a": 6.749, "b": 6.744, "c": 6.749, "beta": 91.06}, "sites": [["Na", "2a", 0.0729, 0, 0.3201], ["Na", "2a", 0.4251, 0.8524, 0.8272], ["Br", "2a", 0.408, 0.3353, 0.6577], ["Cl", "2a", 0.0824, 0.5099, 0.1679], ["O", "2a", 0.0024, 0.1231, 0.6598], ["O", "2a", 0.0904, 0.9251, 0.9484], ["O", "2a", 0.1963, 0.3368, 0.2556], ["O", "2a", 0.2876, 0.5305, 0.7547], ["O", "2a", 0.397, 0.9361, 0.4603], ["O", "2a", 0.4918, 0.714, 0.1465]]}}, "notes_on_the_results": {"notes": ["Through its 6 O, Na1 shares corners with 6 Na (Na–O–Na 113 to 120°), 2 Br and 4 Cl. Through its 6 O, Na2 shares corners with 6 Na (Na–O–Na 113 to 120°), 4 Br and 2 Cl. Through its 3 O, Br shares corners with 6 Na. Through its 3 O, Cl shares corners with 6 Na.", "No moments survive from a start with parallel spins.", "The band gap is indirect, from the zone-boundary point k = (0.5, 0, 0) to a point near k = (0.2, 0, −0.4). The least direct gap lies at the zone-boundary point k = (0, 0, 0.5). Here k is in the reciprocal axes of the conventional cell."]}, "run_times": {"relaxation_and_ground_state": ["The learned potential PET-MAD, first guess at the structure, which DFT may not use (20 atoms): 14 s on 4 vCPUs (AMD EPYC).", "r²SCAN single point (20 atoms, 36 k-points, spin-polarised): 46 s on 4 vCPUs (Intel Xeon).", "r²SCAN single point (20 atoms, 128 k-points): 12 s on 16 vCPUs (Intel Xeon).", "r²SCAN relaxation (20 atoms, 36 k-points, 6 steps): 16 s on 16 vCPUs (Intel Xeon).", "r²SCAN single point with band energies, 2 runs (20 atoms, 36 k-points): 17 s (bands at 40 k-points) and 35 s (bands at 96 k-points) on 16 vCPUs (Intel Xeon).", "r²SCAN single point with band energies (20 atoms, 36 k-points, bands at 10 k-points): 24 s on 4 vCPUs (Intel Xeon).", "Together these used 27 vCPU-minutes."]}}